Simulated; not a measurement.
{"formula": "Ti2In2N", "space_group": "R-3m", "property": "Raman spectrum", "method": {"name": "harmonic modes at Γ, from force constants by perturbation theory in r²SCAN", "program": "The DFT code, with our own scripts for the modes and their symmetries", "known_error": "In our tests on 8 metals, half of 23 measured Raman lines were met within 2.1%, but three were 13 to 15% off."}, "notes": ["The lines' areas aren't calculated.", "The k-points can move a metal's low modes far: in our tests a denser mesh raised one by half in one metal, and made a large imaginary one real in another."], "caution": "Some of these results are doubtful; see the notes after them.", "structure": {"cell": {"a": 3.143, "c": 28.895}, "sites": [["Ti", "6c", 0, 0, 0.2964], ["In", "6c", 0, 0, 0.4513], ["N", "3a", 0, 0, 0]], "relaxed_in": "r²SCAN", "starting_structure": "a calculated one from the Alexandria database"}, "values": {"lines_allowed_by_symmetry": 4, "strongest_line_cm-1": null, "strongest_line_percent_of_area": null, "strongest_line_efficiency_1e-9_per_cm_per_sr": null, "total_efficiency_1e-9_per_cm_per_sr": null, "lines": [{"frequency_cm-1": 58, "symmetry": "Eg", "kinetic_energy_and_motion": "In 100%"}, {"frequency_cm-1": 180, "symmetry": "A1g", "kinetic_energy_and_motion": "In 94%"}, {"frequency_cm-1": 218, "symmetry": "Eg", "kinetic_energy_and_motion": "Ti 100%"}, {"frequency_cm-1": 291, "symmetry": "A1g", "kinetic_energy_and_motion": "Ti 94%"}], "optical_modes_by_where_symmetry_allows_them": {"Raman": "2A1g + 2Eg", "infrared": "2A2u + 2Eu"}}, "ground_state": {"method": "r²SCAN", "program": "dft", "energy_above_hull_meV_per_atom": 35, "magnetic_order": "none"}, "notes_on_the_results": {"notes": ["In r²SCAN the crystal has no gap, so any laser would be in resonance.", "A separate calculation of its harmonic spectrum, by frozen waves, found no imaginary mode at its own wavevectors."]}, "run_times": {"this_property": ["r²SCAN DFPT Γ-point phonons with their ground state (5 atoms, 1,024 k-points): 6.5 min on 16 vCPUs (Intel Xeon)."]}}